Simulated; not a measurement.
{"formula": "BiScSbO6", "space_group": "P-31c", "property": "relaxed structure and formation energy", "method": {"name": "r²SCAN", "program": "dft", "known_error": "On oxides and halides in our tests, it missed measured formation enthalpies by 0.07 eV per atom and volumes by 1% on average. Its competing phases and elements may have used any of our builds. Put on one zero, their energies agreed within 0.13 meV per atom in nine of ten, but about one magnetic run in fifty ended in another state."}, "notes": ["A learned potential took the relaxation's first steps, and DFT finished it. No distortion of lower symmetry was looked for, except any that an order of spins or orbitals brings, so the crystal may be unstable against one.", "The values with spin–orbit coupling rest on a further run, with no atom moved. All the others leave it out. In our tests on four compounds of Pb, formation energies lay 0.12 eV per atom below measured enthalpies on average without the coupling, and 0.03 below with it.", "The hull is built from a list of measured and predicted phases of these elements, in the same method. Most of those were relaxed by a learned potential and then loosely by DFT, which in a few left the potential's cell as it was.", "In our tests the cohesive energies of 22 transition metals missed by 0.4 eV per atom on average, and a compound carries its elements' errors in proportion.", "Without spin–orbit coupling, which lowers free atoms of Tl, Pb, Bi and Po, the cohesive energy is too high.", "Our list of phases has no other structure of this formula, so none was compared.", "By the formula's charges, its Bi or Sb has a partly filled s shell, so in the real crystal those ions may split into two valences and open a gap. In our tests BaBiO₃, SrBiO₃ and BiO₂ were metals with one Bi site, but had gaps in lower forms with two."], "caution": "Some of these results are doubtful; see the notes after them.", "structure": {"cell": {"a": 5.361, "c": 9.352}, "sites": [["Bi", "2b", 0, 0, 0], ["Sc", "2c", "1/3", "2/3", 0.25], ["Sb", "2d", "2/3", "1/3", 0.25], ["O", "12i", 0.0158, 0.3609, 0.6351]], "relaxed_in": "r²SCAN", "before_relaxation": {"source": "a calculated one from the Alexandria database", "space_group": "P-31c", "cell": {"a": 5.429, "c": 9.467}, "sites": [["Bi", "2b", 0, 0, 0], ["Sc", "2c", "1/3", "2/3", 0.25], ["Sb", "2d", "2/3", "1/3", 0.25], ["O", "12i", 0.0142, 0.3617, 0.6353]]}}, "values": {"formation_energy_eV_per_atom": -1.975, "energy_above_hull_meV_per_atom": 108, "cohesive_energy_eV_per_atom": 4.85, "band_gap_eV": 0.0, "states_at_fermi_level_per_eV_per_atom": 0.3, "unenhanced_sommerfeld_coefficient_mJ_per_K2_per_mol_of_atoms": 0.7, "density_g_per_cm3": 6.73, "volume_Å3_per_atom": 12.93, "magnetic_order": "none", "formation_energy_with_spin_orbit_eV_per_atom": -1.912, "band_gap_with_spin_orbit_eV": 0.0, "states_at_fermi_level_with_spin_orbit_per_eV_per_atom": 0.29, "dimensions_of_bonding": 3, "is_polar": false, "nearest_neighbours_Å": {"Sb–O": 1.99, "Sc–O": 2.1, "Bi–O": 2.28}, "neighbours": {"Bi": "6 O at 2.28 Å [BiO₆ octahedron]", "Sc": "6 O at 2.10 Å [ScO₆ octahedron, angles 79 to 96°]", "Sb": "6 O at 1.99 Å [SbO₆ octahedron, angles 84 to 94°]", "O": "1 Sb at 1.99 Å, 1 Sc at 2.10 Å and 1 Bi at 2.28 Å"}, "shortest_distances_of_other_pairs_Å": {"Sc–Sb": 3.1, "Bi–Sc": 3.88, "Bi–Sb": 3.88}, "lowest_mixture_of_other_formulas": [{"formula": "BiSbO4", "space_group": "C2/c", "share_of_atoms": 0.667, "formation_energy_eV_per_atom": -1.516, "structure_is_from": "the Materials Project"}, {"formula": "Sc2O3", "space_group": "Ia-3", "share_of_atoms": 0.278, "formation_energy_eV_per_atom": -3.857, "structure_is_from": "the Materials Project"}, {"formula": "O2", "space_group": "C2/m", "share_of_atoms": 0.056, "formation_energy_eV_per_atom": -0.028, "structure_is_from": "the Materials Project"}], "energy_above_that_mixture_meV_per_atom": 108}, "notes_on_the_results": {"notes": ["The states at the Fermi level are averaged over about 0.1 eV. Its bands overlap so little that this average may be what gives it most of them, so they and the Sommerfeld coefficient are only rough.", "Through its 6 O, Bi shares corners with 6 Sc and 6 Sb. Through its 6 O, Sc shares edges with 3 Sb, and corners with 6 Bi. Through its 6 O, Sb shares edges with 3 Sc, and corners with 6 Bi.", "The formation energy is relative to rhombohedral Bi, hcp Sc (ferromagnetic in r²SCAN, unlike the real metal; the moments lower that metal by about 40 meV per Sc atom), rhombohedral Sb and O₂ molecules.", "No lower state came from starting with parallel spins.", "It has no gap, as the valence and conduction bands overlap, by at least 0.12 eV.", "With spin–orbit coupling it has no gap, as the valence and conduction bands overlap by at least 0.12 eV. Without it there is none, as they overlap by at least 0.12 eV. The two overlaps come from different k-points, so a change in them needn't all be the coupling's."]}, "run_times": {"relaxation_and_ground_state": ["The learned potential PET-MAD, first guess at the structure, which DFT may not use (18 atoms): 8 s on 4 vCPUs (Intel Xeon).", "r²SCAN single point, 4 runs (18 atoms): from 10 s (75 k-points, light settings) to 27 s (48 k-points, spin-polarised) on 4 vCPUs (Intel Xeon), summing to 76 s.", "r²SCAN single point (18 atoms, 486 k-points): 7 s on 16 vCPUs (AMD EPYC).", "r²SCAN relaxation, 2 runs (18 atoms): 7 s (196 k-points, 3 steps) and 8 s (75 k-points, 4 steps) on 16 vCPUs (AMD EPYC).", "r²SCAN single point with band energies, 4 runs (18 atoms, 320 k-points): from 8 s (bands at 33 k-points) to 20 s (bands at 409 k-points) on 16 vCPUs (AMD EPYC), summing to 48 s.", "r²SCAN single point with density of states (18 atoms, 75 k-points, 600-point k-mesh for the density of states): 6 s on 16 vCPUs (AMD EPYC).", "r²SCAN+SOC single point with density of states (18 atoms, 75 k-points, 600-point k-mesh for the density of states): 64 s on 16 vCPUs (AMD EPYC).", "r²SCAN+SOC single point with band energies (18 atoms, 75 k-points, bands at 10 k-points): 9 s on 16 vCPUs (AMD EPYC).", "Together these used 45 vCPU-minutes."]}}